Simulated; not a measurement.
{"formula": "C6H3F3", "space_group": "C2/c", "property": "relaxed structure and formation energy", "method": {"name": "r²SCAN+rVV10", "program": "dft", "known_error": "On molecular and organic crystals with hydrogen in our tests, none with a Hubbard U, it put 14 formation energies 0.1 eV per atom below their measured enthalpies, and made volumes 5% too small, on average. Its competing phases and elements may have used any of our builds. Put on one zero, their energies agreed within 0.13 meV per atom in nine of ten, but about one magnetic run in fifty ended in another state."}, "notes": ["A learned potential took the relaxation's first steps, and DFT finished it. No distortion of lower symmetry was looked for, except any that an order of spins or orbitals brings, so the crystal may be unstable against one.", "The hull is built from a list of measured and predicted phases of these elements, in the same method. Most of those were relaxed by a learned potential and then loosely by DFT, which in a few left the potential's cell as it was.", "The formation energy leaves out zero-point energy, which matters with so much hydrogen.", "The cohesive energy is relative to free atoms, and not to free molecules.", "An organic compound can lie far above the hull and still keep, since its bonds change only over high barriers.", "A label such as C1 counts that element's sites, in the structure's order.", "The formation energy is relative to graphite, H₂ molecules and F₂ molecules.", "Our list of phases has no other structure of this formula, so none was compared.", "In a crystal of molecules, the gap in r²SCAN+rVV10 was typically 35 to 45% narrower than by G₀W₀ in our tests."], "structure": {"cell": {"a": 7.315, "b": 11.351, "c": 6.574, "beta": 112.89}, "sites": [["C", "4e", 0, 0.0772, 0.25], ["C", "4e", 0, 0.8332, 0.25], ["C", "8f", 0.1761, 0.0151, 0.3071], ["C", "8f", 0.1789, 0.1066, 0.8077], ["H", "4e", 0, 0.738, 0.25], ["H", "8f", 0.1812, 0.3476, 0.1485], ["F", "4e", 0, 0.1949, 0.25], ["F", "8f", 0.1558, 0.4225, 0.6381]], "relaxed_in": "r²SCAN+rVV10", "before_relaxation": {"source": "a measured one from the Crystallography Open Database", "space_group": "C2/c", "cell": {"a": 7.424, "b": 11.59, "c": 7.047, "beta": 112.78}, "sites": [["C", "4e", 0, 0.0787, 0.25], ["C", "4e", 0, 0.8442, 0.25], ["C", "8f", 0.1692, 0.0197, 0.2964], ["C", "8f", 0.1735, 0.0973, 0.7977], ["H", "4e", 0, 0.7578, 0.25], ["H", "8f", 0.1833, 0.3612, 0.1585], ["F", "4e", 0, 0.1944, 0.25], ["F", "8f", 0.1666, 0.4183, 0.6576]]}}, "values": {"formation_energy_eV_per_atom": -0.501, "energy_above_hull_meV_per_atom": 338, "cohesive_energy_eV_per_atom": 5.16, "band_gap_eV": 4.72, "gap_is_direct": false, "least_direct_gap_eV": 4.81, "density_g_per_cm3": 1.74, "volume_Å3_per_atom": 10.48, "magnetic_order": "none", "dimensions_of_bonding": 0, "is_polar": false, "nearest_neighbours_Å": {"C–H": 1.08, "C–F": 1.34}, "neighbours": {"C1 and C3": "1 F at 1.34 Å and 2 C at 1.38 to 1.39 Å", "C2 and C4": "1 H at 1.08 Å and 2 C at 1.38 to 1.39 Å (C–C–C 119 to 121°)", "H1 and H2": "1 C at 1.08 Å", "F1 and F2": "1 C at 1.34 Å"}, "lowest_mixture_of_other_formulas": [{"formula": "HF", "space_group": "Cmc2_1", "share_of_atoms": 0.5, "formation_energy_eV_per_atom": -1.678, "structure_is_from": "our own calculations"}, {"formula": "C", "share_of_atoms": 0.5}], "energy_above_that_mixture_meV_per_atom": 338}, "measured": ["Measured at 233 K: a = 7.424 Å, b = 11.590 Å, c = 7.047 Å and β = 112.78° (Kirchner et al., Acta Crystallographica E, 2009; COD 2223886). The relaxed volume is 10.1% smaller. In the measured cell, the relaxed fractional coordinates put every atom but H within 0.14 Å of its measured place, and every H within 0.23 Å. A measured place of H is often rough, above all where it was found with X-rays, which hardly see H and put it too near the atom that it is bonded to. One C atom's 2 nearest C in the measured crystal lie at a mean of 1.35 Å, and in the relaxed one the same atoms lie at a mean of 1.39 Å. Either the calculation or the measurement may be at fault, since published coordinates are often much less sure than the cell.", "Measured: volume 11.65 Å³/atom (233 K, diffraction)."], "notes_on_the_results": {"notes": ["Its volume ends 10% smaller and its cell's c ends 7% shorter than in the measured structure from which it began. The calculation leaves out thermal and zero-point expansion.", "The strongest bonds, judged by their lengths, form separate C₆H₃F₃ groups, and the shortest contact between those is H–F at 2.41 Å. Between atoms other than H it is F–F at 2.89 Å.", "No moments survive from a start with parallel spins.", "The band gap is indirect, from the zone-boundary point k = (0.5, 0.5, 0) to a point near k = (0.03, 0, 0.28). The least direct gap lies at a point near k = (0.11, 0, 0.11). Here k is in the reciprocal axes of the conventional cell."]}, "run_times": {"relaxation_and_ground_state": ["r²SCAN+rVV10 single point (24 atoms, 36 k-points, spin-polarised): 5 s on 16 vCPUs (AMD EPYC).", "r²SCAN+rVV10 relaxation, 3 runs (24 atoms): from 7 s (36 k-points, 2 steps) to 20 s (36 k-points, 14 steps) on 16 vCPUs (AMD EPYC), summing to 38 s.", "r²SCAN+rVV10 single point with band energies, 2 runs (24 atoms, 36 k-points): 7 s (bands at 41 k-points) and 11 s (bands at 99 k-points) on 16 vCPUs (AMD EPYC).", "Together these used 16 vCPU-minutes."]}}